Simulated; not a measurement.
{"formula": "RbAuCl2", "space_group": "R-3m", "property": "relaxed structure and formation energy", "method": {"name": "r²SCAN+rVV10", "program": "our DFT code"}, "notes": ["A learned potential took the relaxation's first steps, and DFT finished it. No distortion of lower symmetry was looked for, except any that an order of spins or orbitals brings, so the crystal may be unstable against one.", "The values with spin–orbit coupling rest on a further run, with no atom moved. All the others leave it out. In our tests on six compounds, our DFT code and VASP differed by 0.01 eV per atom on average in the coupling's effect on the formation energy.", "The hull is built from a list of measured and predicted phases of these elements, in the same method. Most of those were relaxed by a learned potential and then loosely by DFT, which in a few left the potential's cell as it was.", "In our tests the cohesive energies of 22 transition metals missed by 0.4 eV per atom on average, and a compound carries its elements' errors in proportion.", "The formation energy is relative to bcc Rb, fcc Au and Cl₂ molecules.", "Our list of phases has no other structure of this formula, so none was compared.", "In our tests on compounds of Rh, Ir, Pd, Pt or Au with oxygen or a halogen, the gap in r²SCAN+rVV10 was typically 30 to 50% narrower than HSE06's, which may itself be too wide.", "With spin–orbit coupling a gap in r²SCAN+rVV10 is usually too narrow, so it needn't be nearer the real one than the gap without."], "structure": {"cell": {"a": 5.136, "c": 21.629}, "sites": [["Rb", "3a", 0, 0, 0], ["Au", "3b", 0, 0, 0.5], ["Cl", "6c", 0, 0, 0.3952]], "relaxed_in": "r²SCAN+rVV10", "before_relaxation": {"source": "a calculated one from the Alexandria database", "space_group": "R-3m", "cell": {"a": 5.335, "c": 21.737}, "sites": [["Rb", "3a", 0, 0, 0], ["Au", "3b", 0, 0, 0.5], ["Cl", "6c", 0, 0, 0.3946]]}}, "values": {"formation_energy_eV_per_atom": -1.221, "energy_above_hull_meV_per_atom": 136, "cohesive_energy_eV_per_atom": 3.04, "band_gap_eV": 3.92, "gap_is_direct": false, "least_direct_gap_eV": 4.25, "density_g_per_cm3": 3.56, "volume_Å3_per_atom": 41.18, "magnetic_order": "none", "formation_energy_with_spin_orbit_eV_per_atom": -1.204, "band_gap_with_spin_orbit_eV": 3.64, "least_direct_gap_with_spin_orbit_eV": 3.93, "dimensions_of_bonding": 3, "is_polar": false, "nearest_neighbours_Å": {"Au–Cl": 2.27, "Rb–Cl": 3.25}, "neighbours": {"Rb": "6 Cl at 3.25 Å", "Au": "2 Cl at 2.27 Å (180° apart)", "Cl": "1 Au at 2.27 Å and 3 Rb at 3.25 Å"}, "lowest_mixture_of_other_formulas": [{"formula": "Rb3Au3Cl8", "space_group": "C2/c", "share_of_atoms": 0.7, "formation_energy_eV_per_atom": -1.288, "structure_is_from": "the Materials Project"}, {"formula": "RbCl", "space_group": "Pm-3m", "share_of_atoms": 0.2, "formation_energy_eV_per_atom": -2.282, "structure_is_from": "the Materials Project"}, {"formula": "Au", "share_of_atoms": 0.1}], "energy_above_that_mixture_meV_per_atom": 136}, "notes_on_the_results": {"notes": ["The RbCl in the mixture lies 5 meV per atom below its usual form, which is in space group Fm-3m (COD 9009736).", "The relaxed crystal is itself among the listed phases, one from Alexandria.", "No moments survive from a start with parallel spins.", "The band gap is indirect, from the zone-boundary point k = (0, 0, 1.5) to Γ. The least direct gap lies at Γ. Here k is in the reciprocal axes of the conventional cell."], "on_the_method": {"known_error": "On compounds with a large volume per atom in our tests, it missed measured formation enthalpies by 0.06 eV per atom and volumes by 1.7% on average. Its competing phases and elements may have used any of our builds. Put on one zero, their energies agreed within 0.13 meV per atom in nine of ten, but about one magnetic run in fifty ended in another state."}}, "run_times": {"relaxation_and_ground_state": ["The learned potential PET-MAD, first guess at the structure, which DFT may not use (4 atoms): 18 s on 4 vCPUs (AMD EPYC).", "Our DFT code, r²SCAN+rVV10 single point, 2 runs (4 atoms): 8 s (49 k-points) and 10 s (108 k-points, spin-polarised) on 4 vCPUs (Intel Xeon).", "Our DFT code, r²SCAN+rVV10 relaxation, 2 runs (4 atoms): 11 s (256 k-points, 2 steps) and 13 s (108 k-points, 6 steps) on 4 vCPUs (Intel Xeon).", "Our DFT code, r²SCAN+rVV10 single point with band energies, 2 runs (4 atoms, 108 k-points): 11 s (bands at 50 k-points) and 11 s (bands at 17 k-points) on 4 vCPUs (Intel Xeon).", "Our DFT code, r²SCAN+rVV10+SOC single point with band energies (4 atoms, 49 k-points, bands at 10 k-points): 14 s on 4 vCPUs (Intel Xeon).", "Our DFT code, r²SCAN+rVV10+SOC single point with band energies (4 atoms, 49 k-points, with a search for the band edges over many further k-points): 16 s on 16 vCPUs (Intel Xeon).", "Together these used 11 vCPU-minutes."]}}